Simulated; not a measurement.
{"material": "5 layers of WS₂, stacked as AbA CaC BcB CbC BcB", "series": ["5 layers of WS₂: the stacking changes"], "method": "Plane-wave PAW DFT in VASP, with static nuclei and a dipole correction, for a free-standing stack. It's relaxed in r²SCAN+rVV10 at 380 eV and 12×12 k-points, and again in each of rev-vdW-DF2, optB86b-vdW and LDA, on that method's own lattice. The lattice is the lone layer's. HSE06-D3(BJ) gives single points on the r²SCAN+rVV10 structures, at 350 eV and 6×6 k-points. Levels are generalised Kohn–Sham ones, on the mesh and the lines of symmetry, or for HSE06 on its mesh and at the main method's edges and valleys. Spin–orbit coupling is left out unless it's named, and starts with spin were tried in r²SCAN+rVV10. Each layer's type of structure is assumed, and it may never have been made in that form. The stacking is chosen, and keeps its threefold symmetry. It needn't be the lowest. The FFT grids are set by hand, so that compared runs share them, and VASP warns wherever one is under its accurate size.", "definitions": "A stacking's letters are its planes' sites from the bottom, with capitals for the anions and a space between layers. Two layers are parallel if the sites run the same way from the first plane of each to its second. The binding energy is against the layers alone on the same lattice, per area of one interface, and a spacing is between the facing planes of atoms. The potential's step is the electrostatic potential in the vacuum above less that below, and so is positive where the dipole points up. An electron's vacuum level is that much higher below than above. The polarisation is the dipole per area, which is ε₀ times the step. The moved electrons are those that cross the middle of a gap as the layers are put together.", "known_errors": ["Against measurements, r²SCAN+rVV10's mean absolute error, as a share of their mean, is 16% for the steps of BN's and four dichalcogenides' parallel stacks of 2 to 6 layers (chiefly Wang et al., arXiv:2108.07659, and Cao et al., arXiv:2407.20303; 14 values, mostly too low; 18% in changes between like cases, with 13 of 16 the right way; mark met); 0.3% for hexagonal layers' lattice constants, against their bulk crystals' (11 values, mostly too high; 2.2% in changes between like cases, with 53 of 53 the right way; mark met); 1.6% for the distances between layers' middles, against their bulk crystals' (13 values, mostly too high; 3.4% in changes between like cases, with 67 of 67 the right way; mark met). The marks are our own, and were set beforehand.", "r²SCAN+rVV10's steps are 10% off measured ones in bilayers and 20% in thicker stacks, for BN and dichalcogenides. It puts MoS₂'s above those of WS₂, MoSe₂ and WSe₂, where the one study of all four puts it lowest.", "The LDA has no long-range dispersion. Its binding energies in an early sample of bilayers differ from r²SCAN+rVV10's by 34% (144 cases, mostly below, and 50% at worst).", "Band edges and gaps weren't checked against measurements. These methods' gaps, HSE06's included, are usually under a free layer's quasiparticle gap."], "layers": [{"layer": "WS₂", "structure": "trigonal prismatic (H)", "r²SCAN+rVV10": {"own_lattice_constant_A": 3.173, "strain_percent": 0.0, "size_of_its_own_step_V": 0.0}}], "each_layer_against_the_one_below": ["parallel", "parallel", "antiparallel", "antiparallel"], "lattice_constant_A": {"r²SCAN+rVV10": 3.173, "rev-vdW-DF2": 3.17, "optB86b-vdW": 3.168, "LDA": 3.131}, "binding_energy_meV_per_A2": {"r²SCAN+rVV10": 22.52, "LDA": 12.38}, "spacings_from_the_bottom_A": {"r²SCAN+rVV10": [3.126, 3.117, 3.126, 3.135], "rev-vdW-DF2": [3.051, 3.05, 3.055, 3.056], "optB86b-vdW": [3.067, 3.066, 3.075, 3.075], "LDA": [2.936, 2.941, 2.953, 2.949]}, "potential's_step_mV": {"r²SCAN+rVV10": 110.0, "rev-vdW-DF2": 122.3, "optB86b-vdW": 115.2, "LDA": 158.8, "HSE06-D3(BJ)": 98.6}, "methods_agree_on_its_sign": "yes", "polarisation_pC_per_m": {"r²SCAN+rVV10": 0.974, "rev-vdW-DF2": 1.083, "optB86b-vdW": 1.02, "LDA": 1.406, "HSE06-D3(BJ)": 0.873}, "rise_of_the_mean_potential_at_the_atoms_from_each_layer_to_the_next_mV": {"r²SCAN+rVV10": [61.3, 55.2, -0.6, -6.9], "rev-vdW-DF2": [68.9, 60.7, -0.3, -8.1], "rev-vdW-DF2 with spin–orbit coupling": [68.5, 60.1, -0.3, -8.1], "optB86b-vdW": [64.4, 57.1, -0.3, -7.1], "LDA": [91.1, 77.9, -0.4, -11.8], "HSE06": [55.0, 49.5, -0.4, -6.2]}, "electrons_moved_up_across_each_gap_1e12_per_cm2": {"r²SCAN+rVV10": [-1.72, -1.69, 0.04, 0.07]}, "gap_eV": {"r²SCAN+rVV10": 1.221, "rev-vdW-DF2": 1.044, "rev-vdW-DF2 with spin–orbit coupling": 0.968, "optB86b-vdW": 1.079, "LDA": 0.908, "HSE06": 1.68}, "valence_and_conduction_edges_against_the_vacuum_above_eV": {"r²SCAN+rVV10": [-5.295, -4.074], "rev-vdW-DF2": [-5.329, -4.285], "rev-vdW-DF2 with spin–orbit coupling": [-5.324, -4.356], "optB86b-vdW": [-5.301, -4.223], "LDA": [-5.236, -4.328], "HSE06": [-5.502, -3.822]}, "their_places": {"r²SCAN+rVV10": ["Γ, with 14%, 40%, 31%, 13% and 2% on the layers from the bottom", "0.53 of the way from Γ to K, with 2%, 11%, 34%, 38% and 15% on the layers from the bottom"], "rev-vdW-DF2 with spin–orbit coupling": ["Γ, with 16%, 42%, 29%, 11% and 2% on the layers from the bottom", "0.53 of the way from Γ to K, with 5%, 21%, 45%, 18% and 12% on the layers from the bottom"], "HSE06": ["Γ, with 13%, 38%, 32%, 14% and 3% on the layers from the bottom", "0.53 of the way from Γ to K, with 2%, 12%, 33%, 37% and 15% on the layers from the bottom"]}, "r²SCAN+rVV10_structure": {"cell_A": [[2.7482, -1.5867, 0.0], [2.7482, 1.5867, 0.0], [0.0, 0.0, 43.0]], "fractional_positions": {"S": "0.0000 0.0000 0.1727; 0.0000 0.0000 0.2455; 0.6667 0.6667 0.3182; 0.6667 0.6667 0.3910; 0.3333 0.3333 0.4635; 0.3333 0.3333 0.5363; 0.6667 0.6667 0.6090; 0.6667 0.6667 0.6818; 0.3333 0.3333 0.7547; 0.3333 0.3333 0.8274", "W": "0.3333 0.3333 0.2091; 0.0000 0.0000 0.3546; 0.6667 0.6667 0.4999; 0.3333 0.3333 0.6454; 0.6667 0.6667 0.7911"}}, "run_times": ["r²SCAN+rVV10 relaxation in VASP, 3 runs (3 atoms): 62 to 98 s each on 8 vCPUs (AMD EPYC).", "r²SCAN+rVV10 relaxation in VASP (15 atoms): 888 s on 16 vCPUs (AMD EPYC).", "r²SCAN+rVV10 single point and bands in VASP (15 atoms): 585 s on 32 vCPUs (AMD EPYC).", "rev-vdW-DF2 relaxation in VASP, 3 runs (3 to 15 atoms): 80 to 413 s each on 8 vCPUs (AMD EPYC).", "rev-vdW-DF2 single point and bands in VASP (15 atoms): 331 s on 16 vCPUs (AMD EPYC).", "rev-vdW-DF2 single point and bands with spin–orbit coupling in VASP (15 atoms): 804 s on 32 vCPUs (AMD EPYC).", "optB86b-vdW relaxation in VASP, 3 runs (3 to 15 atoms): 68 to 960 s each on 8 vCPUs (AMD EPYC).", "optB86b-vdW single point and bands in VASP (15 atoms): 277 s on 16 vCPUs (Intel Xeon).", "LDA relaxation in VASP, 3 runs (3 to 15 atoms): 35 to 768 s each on 8 vCPUs (AMD EPYC).", "LDA single point and bands in VASP (15 atoms): 193 s on 16 vCPUs (Intel Xeon).", "r²SCAN+rVV10 single points with spin in VASP (15 atoms): 1,775 s on 16 vCPUs (Intel Xeon).", "r²SCAN+rVV10 single points of the layers, together and alone, in VASP (15 atoms): 578 s on 16 vCPUs (Intel Xeon).", "HSE06-D3(BJ) single point in VASP (15 atoms): 1,353 s on 32 vCPUs (Intel Xeon)."]}